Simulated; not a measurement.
{"formula": "ZrTiMnIr", "space_group": "F-43m", "property": "plasma frequency and Fermi velocity", "method": {"name": "r²SCAN", "program": "The DFT code and BoltzTraP2 26.3.1", "known_error": "In our tests on 28 metals, its plasma frequencies missed the measured ones by 13% in the median and were mostly too high, most of all in the magnets Fe and FeSn, at 1.7 and 2.6 times the measured."}, "notes": ["BoltzTraP2 interpolated the bands from 1771 irreducible k-points. The sums over the Fermi surface are at 300 K, without spin–orbit coupling. The plasma frequency is Drude's, unscreened. All electrons are taken to have one mean free path λ, which isn't calculated. Correlations that make electrons heavier are left out."], "caution": "The crystal's structure or ground state is in some doubt; see the notes after the results.", "structure": {"cell": {"a": 6.28}, "sites": [["Zr", "4a", 0, 0, 0], ["Ti", "4b", 0.5, 0.5, 0.5], ["Mn", "4c", 0.25, 0.25, 0.25], ["Ir", "4d", 0.75, 0.75, 0.75]], "relaxed_in": "r²SCAN", "starting_structure": "a calculated one from the Alexandria database"}, "values": {"plasma_frequency_eV": 2.96, "rms_fermi_velocity_1e5_m_per_s": 4.9, "resistivity_times_mean_free_path_1e-16_ohm_m2": 29.9}, "ground_state": {"method": "r²SCAN", "program": "dft", "energy_above_hull_meV_per_atom": 131, "magnetic_order": "none", "kind_of_order_is_decided_in_this_method": false}, "notes_on_the_results": {"notes": ["On their own k-mesh, these sums have 0.22 states per eV and atom at the Fermi level.", "The remaining notes are on the crystal's structure and ground state.", "A rougher run with a net moment of 1 μB held in the primitive cell lay 7.7 meV per atom lower, so a state with moments probably lies lower."]}, "run_times": {"this_property": ["r²SCAN single point with band energies, 8 runs (4 atoms, 9×9×9 k-mesh): from 8 s (bands at 56 k-points) to 46 s (bands at 320 k-points) on 4 vCPUs, summing to 2.6 min.", "r²SCAN single point with band energies (4 atoms, 9×9×9 k-mesh, bands at 1,771 k-points): 9 s on 16 vCPUs (AMD EPYC).", "BoltzTraP2, band interpolation and Boltzmann transport, 5 runs (4 atoms, 4 bands): from 9 s (120 irreducible k-points) to 66 s (1,771 irreducible k-points) on 4 vCPUs (AMD EPYC), summing to 1.8 min.", "Together these used 20 vCPU-minutes."]}}